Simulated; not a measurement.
{"formula": "Y2TiAlN", "space_group": "P4/mmm", "property": "optical response and colour of a metal", "method": {"name": "r²SCAN", "program": "dft", "known_error": "In our tests on 21 metals, its reflectance near 633 nm missed the measured one by 4 percentage points in the median, but by 19 to 28 in copper, TiN and AuAl₂, and in an earlier test by 38 in VN."}, "notes": ["The spectrum is that of independent particles, without local fields or spin–orbit coupling. The free electrons' damping isn't calculated, but taken as 0.1 eV. The transitions between bands are smeared by 0.1 eV, and their lifetimes, which would smooth peaks and dips, are left out.", "A reflectance is a flat surface's at normal incidence, and the colour is that of its mirror reflection in daylight. They and ε are means over polarisations. The film is free-standing and has that mean ε, and the sunlight is AM1.5G. The sphere is far smaller than the wavelength, and a value for a range is a mean over photon energy.", "These are the figures of the magnetic order that is given, and can change much with that order. The plasma energy and colour can be far off if the moments are false.", "The lowest plasmon is taken as the first energy at which ε₁ rises through zero with an ε₂ under 2, or under 5 if that zero is sharp. The strongest peak of energy loss can lie far higher. Over 8 eV ε₁ often grazes zero, so the plasmon can be many eV wide, and another zero could have counted. Its energy hasn't been tested against measurement.", "The remaining notes are on the crystal's structure and ground state.", "r²SCAN can give a metal moments that are too large, or that the real one lacks, and can choose the wrong order."], "structure": {"cell": {"a": 4.874, "c": 4.084}, "sites": [["Y", "2e", 0, 0.5, 0.5], ["Ti", "1a", 0, 0, 0], ["Al", "1c", 0.5, 0.5, 0], ["N", "1b", 0, 0, 0.5]], "relaxed_in": "r²SCAN", "starting_structure": "a calculated one from the Alexandria database"}, "values": {"unscreened_plasma_energy_of_free_electrons_eV": 2.11, "least_unscreened_plasma_energy_over_polarisations_eV": 1.86, "polarisation_of_plasmon_and_onset": "along c", "lowest_plasmon_eV": 13.9, "interband_onset_eV": null, "reflectance_percent": {"450 nm": 47, "550 nm": 47, "633 nm": 50, "650 nm": 50}, "permittivity_at_633_nm": {"ε1": 4.4, "ε2": 19}, "interband_ε2": {"0.5 eV": 25, "0.75 eV": 18, "1 eV": 17, "1.25 eV": 17, "1.5 eV": 20, "2 eV": 19, "3 eV": 14, "5 eV": 5.7}, "colour_CIELAB": {"L*": 75, "a*": 1, "b*": 1, "C*": 1}, "sunlight_absorbed_by_an_opaque_piece_percent": 51, "daylight_through_a_10_nm_film_percent": 26, "width_of_hyperbolic_range_eV": 0.0, "absorption_of_a_small_sphere_in_water_um2_per_um3": {"400 to 700 nm": 15, "700 to 1350 nm": 4.4}, "mean_interband_ε2_from_800_to_2500_nm": 19}, "ground_state": {"method": "r²SCAN", "program": "dft", "energy_above_hull_meV_per_atom": 69, "magnetic_order": "ferromagnetic"}, "notes_on_the_results": {"notes": ["The free electrons' plasma energy is 2.11 eV (1.9 across c and 2.5 along c). The plasmon is given for light polarised along c, where the crystal conducts best. That polarisation's ε₁ first rises through zero at 0.70 eV, but with an ε₂ of 27 that is too damped to count as a plasmon. The lowest zero that is sharp, or has little loss, is the plasmon at 13.90 eV.", "Up to 8 eV, the mean ε₂ of the transitions between bands has local peaks of 23 at 1.7 eV and 6.0 at 6.6 eV. For light polarised along c, the ε₂ of the transitions between bands is already over 1 at 0.3 eV, the lowest energy that is looked at, so no onset is given. A clear window, in which it stays under 1 just above the plasmon, is looked for only where the plasmon lies under 5 eV.", "The absorption of a small sphere of it in water has no strong, clear peak between 0.5 and 5 eV, but rises to 87 μm² per μm³ by 5 eV. The sphere's plasmon needs ε₁ near −3.5 and a small ε₂.", "From 3.50 eV to 6.49 eV, ε₁ is negative for one polarisation and positive for another, and that is the widest of several such stretches. But to count as hyperbolic it has to be larger in size than ε₂ in both, and no such range is 0.05 eV wide. Within that stretch it comes nearest at 6.08 eV, where ε is −0.94 + 4.4i across c and 1.7 + 6.9i along c."]}, "run_times": {"this_property": ["r²SCAN single point with independent-particle optics (5 atoms, 864 k-points, 67 bands, k·p interpolation between the k-points, spin-polarised): 1.7 min on 4 vCPUs (Intel Xeon)."]}}